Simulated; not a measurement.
{"formula": "Li3TmAs2", "space_group": "P-3m1", "property": "relaxed structure and formation energy", "method": {"name": "r²SCAN", "program": "our DFT code", "known_error": "On compounds of trivalent lanthanides with 4f in the core in our tests, it missed measured volumes by 1.5% and five formation enthalpies by 0.1 eV per atom on average. Its competing phases and elements may have used any of our builds. Put on one zero, their energies agreed within 0.13 meV per atom in nine of ten, but about one magnetic run in fifty ended in another state."}, "notes": ["A learned potential took the relaxation's first steps, and DFT finished it. No distortion of lower symmetry was looked for, except any that an order of spins or orbitals brings, so the crystal may be unstable against one.", "The hull is built from a list of measured and predicted phases of these elements, in the same method. Most of those were relaxed by a learned potential and then loosely by DFT, which in a few left the potential's cell as it was.", "A label such as Li1 counts that element's sites, in the structure's order.", "Our list of phases has no other structure of this formula, so none was compared.", "Tm is calculated as trivalent, with its 4f electrons held in the core, so their moment and levels are left out. Its PAW file is pslibrary's, regenerated with an added f projector that was set by agreement with VASP.", "Holding 4f in the core leaves false steps in formation energy from one lanthanide to the next. The energy above the hull mostly cancels these steps. A frozen 4f shell overstates the lanthanides' contraction. In our r²SCAN tests against measured cells, insulators' volumes were typically 2% too large with Pr or Nd and 1 to 2% too small with Dy to Tm, against 0.5% too large with Y, La or Lu. Tm's empty 4f level may really lie below the conduction band, and narrow the gap."], "caution": "Some of these results are doubtful; see the notes after them.", "structure": {"cell": {"a": 4.187, "c": 6.705}, "sites": [["Li", "1a", 0, 0, 0], ["Li", "2d", "1/3", "2/3", 0.1489], ["Tm", "1b", 0, 0, 0.5], ["As", "2d", "1/3", "2/3", 0.7475]], "relaxed_in": "r²SCAN", "before_relaxation": {"source": "a calculated one from the Open Quantum Materials Database", "space_group": "P-3m1", "cell": {"a": 4.19, "c": 6.68}, "sites": [["Li", "1a", 0, 0, 0], ["Li", "2d", "1/3", "2/3", 0.1496], ["Tm", "1b", 0, 0, 0.5], ["As", "2d", "1/3", "2/3", 0.7475]]}}, "values": {"formation_energy_eV_per_atom": -1.144, "energy_above_hull_meV_per_atom": 1, "band_gap_eV": 0.49, "gap_is_direct": false, "least_direct_gap_eV": 1.61, "density_g_per_cm3": 5.54, "volume_Å3_per_atom": 16.97, "magnetic_order_without_4f_moments": "none", "dimensions_of_bonding": 3, "is_polar": false, "nearest_neighbours_Å": {"Li–As": 2.52, "Li–Li": 2.62, "Tm–As": 2.93}, "neighbours": {"Li1": "6 Li at 2.62 Å, 6 As at 2.95 Å and 2 Tm at 3.35 Å", "Li2": "4 As (3 at 2.52 and 1 at 2.69 Å), 3 Li at 2.62 Å and 3 Tm at 3.37 Å [LiAs₄ tetrahedron, angles 106 to 113°; 3 more Li at 3.14 Å]", "Tm": "6 As at 2.93 Å and 8 Li (2 at 3.35 and 6 at 3.37 Å) [TmAs₆ octahedron]", "As": "7 Li (3 at 2.52, 1 at 2.69 and 3 at 2.95 Å) and 3 Tm at 2.93 Å"}, "lowest_mixture_of_other_formulas": [{"formula": "Li3As", "space_group": "P6_3/mmc", "share_of_atoms": 0.667, "formation_energy_eV_per_atom": -0.823, "structure_is_from": "the Materials Project"}, {"formula": "TmAs", "space_group": "Fm-3m", "share_of_atoms": 0.333, "formation_energy_eV_per_atom": -1.789, "structure_is_from": "the Materials Project"}], "energy_above_that_mixture_meV_per_atom": 1}, "notes_on_the_results": {"notes": ["With a gap as narrow as this crystal's, r²SCAN can put the wrong valley lowest, as it does in Ge.", "Through its 6 As, Li1 shares faces with 6 Li and 2 Tm, edges with 6 Li, and corners with 6 Li (Li–As–Li 129°) and 12 Tm. Through its 4 As, Li2 shares faces with 3 Li, edges with 3 Li and 3 Tm, and corners with 9 Li (Li–As–Li 113 to 129°) and 6 Tm. Through its 6 As, Tm shares faces with 2 Li, edges with 6 Li and 6 Tm, and corners with 24 Li.", "The formation energy is relative to bcc Li, hcp Tm (taken without spin, though weak 5d moments would lower that metal by about 25 meV per atom in r²SCAN with 4f frozen) and black As (not its usual form).", "The relaxed crystal is itself among the listed phases, one built by analogy with a form of Li₃NdAs₂.", "No moments survive from a start with parallel spins.", "The band gap is indirect, from Γ to L. The least direct gap lies at L.", "In r²SCAN, a gap as narrow as this crystal's is often half the real one, or less."]}, "run_times": {"relaxation_and_ground_state": ["The learned potential PET-OMat, first guess at the structure, which DFT may not use (6 atoms): 10 s on 4 vCPUs (AMD EPYC).", "Our DFT code, r²SCAN single point, 3 runs (6 atoms): from 8 s (144 k-points, spin-polarised) to 14 s (450 k-points) on 4 vCPUs (Intel Xeon), summing to 33 s.", "Our DFT code, r²SCAN relaxation (6 atoms, 240 k-points, 4 steps): 8 s on 4 vCPUs (Intel Xeon).", "Our DFT code, r²SCAN single point with band energies, 3 runs (6 atoms, 288 k-points): from 10 s (bands at 42 k-points) to 24 s (bands at 174 k-points) on 4 vCPUs (Intel Xeon), summing to 46 s.", "Together these used 6.5 vCPU-minutes."]}}